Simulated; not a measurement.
{"series": "Responses to fields and strains: HfO2 with 2n Sm on cation sites and n anion vacancies, in a cell of 32 formula units, stress-free", "what_changes": "the number n", "about": "These values are gathered from the members' own records, and the series may have further members that aren't given here. A pair of members is compared in the methods that have both. The methods disagree on it if two put it in opposite orders, each by more than any stated margin, and it's otherwise too close to tell if one is within that margin. Signs are counted likewise. A percentage is null where the mean size is within the margin. Agreement between methods doesn't show that they're right.", "quantities": [{"quantity": "the polar phase's mean static permittivity", "methods_and_checks": ["DFT, for one domain at 0 K, from structures that the learned potential PET-MAD proposed. Each functional has its own relaxations. Against measurements, the static permittivity of stress-free cells in r²SCAN+rVV10 had errors of −31 to +145% (8 values) in HfO2 and its alloys and −11 to +27% (6 values) in ZrO2 and its alloys."], "members": [{"member": "n = 0 (Hf32O64)", "r²SCAN+rVV10": 20.9, "r²SCAN": 21.6, "PBEsol": 22.3, "LDA": 21.1, "HSE06": 20.8}, {"member": "n = 1 (Hf30Sm2O63)", "r²SCAN+rVV10": 21.4, "r²SCAN": 22.1, "PBEsol": 22.7, "LDA": 21.5, "HSE06": 21.3}, {"member": "n = 2 (Hf28Sm4O62)", "r²SCAN+rVV10": 22.3, "r²SCAN": 22.7, "PBEsol": 23.7, "LDA": 22.7, "HSE06": 22.0}, {"member": "n = 3 (Hf26Sm6O61)", "note": "In every method the polar cell lies 35 to 39% of the way from the pure phase to the tetragonal phase, so its piezoelectric constants can be far from an undistorted one's.", "r²SCAN+rVV10": 23.8, "r²SCAN": 24.9, "PBEsol": 25.8, "LDA": 24.7, "HSE06": 24.4}], "agreement": {"margin": 0.2, "all methods": {"on_each_member's_sign": {"agree": 4, "disagree": 0}, "on_each_pair's_order": {"agree": 6, "disagree": 0}}, "r²SCAN against r²SCAN+rVV10": {"on_each_member's_sign": {"agree": 4, "disagree": 0}, "on_each_pair's_order": {"agree": 6, "disagree": 0}, "mean_difference": 0.725, "mean_absolute_difference_as_percent_of_the_mean_size": 3.3, "mean_absolute_difference_in_changes_between_members_as_percent_of_their_mean_size": 21.9}, "PBEsol against r²SCAN+rVV10": {"on_each_member's_sign": {"agree": 4, "disagree": 0}, "on_each_pair's_order": {"agree": 6, "disagree": 0}, "mean_difference": 1.53, "mean_absolute_difference_as_percent_of_the_mean_size": 6.9, "mean_absolute_difference_in_changes_between_members_as_percent_of_their_mean_size": 21.9}, "LDA against r²SCAN+rVV10": {"on_each_member's_sign": {"agree": 4, "disagree": 0}, "on_each_pair's_order": {"agree": 6, "disagree": 0}, "mean_difference": 0.4, "mean_absolute_difference_as_percent_of_the_mean_size": 1.8, "mean_absolute_difference_in_changes_between_members_as_percent_of_their_mean_size": 27.1}, "HSE06 against r²SCAN+rVV10": {"on_each_member's_sign": {"agree": 4, "disagree": 0}, "on_each_pair's_order": {"agree": 6, "disagree": 0}, "mean_difference": 0.025, "mean_absolute_difference_as_percent_of_the_mean_size": 1.2, "mean_absolute_difference_in_changes_between_members_as_percent_of_their_mean_size": 28.1}}}, {"quantity": "the polar phase's e33, in C/m²", "methods_and_checks": ["DFT, for one domain at 0 K, from structures that the learned potential PET-MAD proposed. Each functional has its own relaxations. Signs are for an axis along the polarisation, as counted from the fluorite structure. This quantity wasn't checked against measurements in HfO2 or ZrO2."], "members": [{"member": "n = 0 (Hf32O64)", "r²SCAN+rVV10": -1.4, "r²SCAN": -1.27, "PBEsol": -1.34, "LDA": -1.47, "HSE06": -1.3}, {"member": "n = 1 (Hf30Sm2O63)", "r²SCAN+rVV10": -1.47, "r²SCAN": -1.34, "PBEsol": -1.38, "LDA": -1.53, "HSE06": -1.32}, {"member": "n = 2 (Hf28Sm4O62)", "r²SCAN": -0.87, "PBEsol": -0.8, "LDA": -0.97, "HSE06": -0.83}, {"member": "n = 3 (Hf26Sm6O61)", "note": "In every method the polar cell lies 35 to 39% of the way from the pure phase to the tetragonal phase, so its piezoelectric constants can be far from an undistorted one's.", "r²SCAN": -0.54, "PBEsol": -0.56, "LDA": -0.77, "HSE06": -0.52}]}, {"quantity": "the polar phase's d33 with its plane clamped, in pm/V", "methods_and_checks": ["DFT, for one domain at 0 K, from structures that the learned potential PET-MAD proposed. Each functional has its own relaxations. Signs are for an axis along the polarisation, as counted from the fluorite structure. This quantity wasn't checked against measurements in HfO2 or ZrO2."], "members": [{"member": "n = 0 (Hf32O64)", "r²SCAN+rVV10": -3.42, "r²SCAN": -3.1, "PBEsol": -3.42, "LDA": -3.64, "HSE06": -3.11}, {"member": "n = 1 (Hf30Sm2O63)", "r²SCAN+rVV10": -3.89, "r²SCAN": -3.51, "PBEsol": -3.79, "LDA": -4.06, "HSE06": -3.41}, {"member": "n = 2 (Hf28Sm4O62)", "r²SCAN": -2.2, "LDA": -2.35, "HSE06": -2.05}, {"member": "n = 3 (Hf26Sm6O61)", "note": "In every method the polar cell lies 35 to 39% of the way from the pure phase to the tetragonal phase, so its piezoelectric constants can be far from an undistorted one's.", "r²SCAN": -1.47, "PBEsol": -1.55, "LDA": -2.03, "HSE06": -1.38}]}, {"quantity": "the tetragonal phase's mean static permittivity", "methods_and_checks": ["DFT, for one domain at 0 K, from structures that the learned potential PET-MAD proposed. Each functional has its own relaxations. Against measurements, the static permittivity of stress-free cells in r²SCAN+rVV10 had errors of −31 to +145% (8 values) in HfO2 and its alloys and −11 to +27% (6 values) in ZrO2 and its alloys."], "members": [{"member": "n = 0 (Hf32O64)", "r²SCAN+rVV10": 79.6, "r²SCAN": 122.1, "PBEsol": 85.4, "LDA": 56.2, "HSE06": 81.3}, {"member": "n = 1 (Hf30Sm2O63)", "note": "In every method the tetragonal cell has distorted with the cell's own period, and only 46 to 65% of the Hf and Zr that could have eight bonds keep them. That can halve its permittivity.", "r²SCAN+rVV10": 34.8, "r²SCAN": 35.4, "PBEsol": 35.9, "LDA": 38.4, "HSE06": 33.8}, {"member": "n = 2 (Hf28Sm4O62)", "note": "In r²SCAN+rVV10 it's nearer to the cubic phase than to the tetragonal one. In every method the tetragonal cell has distorted with the cell's own period, and only 43 to 62% of the Hf and Zr that could have eight bonds keep them. That can halve its permittivity.", "r²SCAN+rVV10": 30.0, "r²SCAN": 29.3, "PBEsol": 33.7, "LDA": 29.6, "HSE06": 30.0}, {"member": "n = 3 (Hf26Sm6O61)", "note": "In r²SCAN+rVV10 it's nearer to the cubic phase than to the tetragonal one. In every method the tetragonal cell has distorted with the cell's own period, and only 25 to 37% of the Hf and Zr that could have eight bonds keep them. That can halve its permittivity. In r²SCAN+rVV10 the tetragonal cell would deform if it were wholly free, so its permittivity is only that of a held cell. The other methods weren't tested for that.", "PBEsol": 32.0, "LDA": 26.7, "HSE06": 28.8}]}, {"quantity": "the monoclinic phase's mean static permittivity", "methods_and_checks": ["DFT, for one domain at 0 K, from structures that the learned potential PET-MAD proposed. Each functional has its own relaxations. Against measurements, the static permittivity of stress-free cells in r²SCAN+rVV10 had errors of −31 to +145% (8 values) in HfO2 and its alloys and −11 to +27% (6 values) in ZrO2 and its alloys."], "members": [{"member": "n = 0 (Hf32O64)", "r²SCAN+rVV10": 17.3, "r²SCAN": 17.6, "PBEsol": 18.2, "LDA": 17.5, "HSE06": 17.0}, {"member": "n = 1 (Hf30Sm2O63)", "r²SCAN+rVV10": 17.3, "r²SCAN": 17.7, "PBEsol": 18.2, "LDA": 17.3, "HSE06": 17.0}, {"member": "n = 2 (Hf28Sm4O62)", "r²SCAN+rVV10": 17.5, "r²SCAN": 18.0, "PBEsol": 18.4, "LDA": 17.5, "HSE06": 17.3}, {"member": "n = 3 (Hf26Sm6O61)", "r²SCAN+rVV10": 17.3, "r²SCAN": 17.8, "PBEsol": 18.1, "LDA": 17.2, "HSE06": 17.1}], "agreement": {"margin": 0.2, "all methods": {"on_each_member's_sign": {"agree": 4, "disagree": 0}, "on_each_pair's_order": {"agree": 0, "disagree": 0, "too_close_to_tell": 6}}, "r²SCAN against r²SCAN+rVV10": {"on_each_member's_sign": {"agree": 4, "disagree": 0}, "on_each_pair's_order": {"agree": 0, "disagree": 0, "too_close_to_tell": 6}, "mean_difference": 0.425, "mean_absolute_difference_as_percent_of_the_mean_size": 2.4, "mean_absolute_difference_in_changes_between_members_as_percent_of_their_mean_size": null}, "PBEsol against r²SCAN+rVV10": {"on_each_member's_sign": {"agree": 4, "disagree": 0}, "on_each_pair's_order": {"agree": 0, "disagree": 0, "too_close_to_tell": 6}, "mean_difference": 0.875, "mean_absolute_difference_as_percent_of_the_mean_size": 5.0, "mean_absolute_difference_in_changes_between_members_as_percent_of_their_mean_size": null}, "LDA against r²SCAN+rVV10": {"on_each_member's_sign": {"agree": 4, "disagree": 0}, "on_each_pair's_order": {"agree": 0, "disagree": 0, "too_close_to_tell": 6}, "mean_difference": 0.025, "mean_absolute_difference_as_percent_of_the_mean_size": 0.4, "mean_absolute_difference_in_changes_between_members_as_percent_of_their_mean_size": null}, "HSE06 against r²SCAN+rVV10": {"on_each_member's_sign": {"agree": 4, "disagree": 0}, "on_each_pair's_order": {"agree": 0, "disagree": 0, "too_close_to_tell": 6}, "mean_difference": -0.25, "mean_absolute_difference_as_percent_of_the_mean_size": 1.4, "mean_absolute_difference_in_changes_between_members_as_percent_of_their_mean_size": null}}}]}